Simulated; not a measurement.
{"formula": "MnPd6Bi", "space_group": "P4/mmm", "property": "magnetic ground state among collinear orders", "method": {"name": "r²SCAN", "program": "dft", "known_error": "On metals of V to Ni other than oxides and halides in our tests, it told rightly whether a magnet has a net moment or is an antiferromagnet in 82 of 96, made strong magnets' net moments 14% too large on average, and gave moments to 13 of 22 that have no magnetic order. Its competing phases and elements may have used any of our builds. Put on one zero, their energies agreed within 0.13 meV per atom in nine of ten, but about one magnetic run in fifty ended in another state."}, "notes": ["The moments are spins alone, and a site's is that within a sphere whose radius is about 0.4 of its atom's shortest bond.", "A label such as Pd1 counts that element's sites, in the structure's order.", "The values with spin–orbit coupling rest on a further run, with no atom moved and the spins started along c. All the others leave it out.", "Moments that are too large can reverse the polarisation's sign, as they do in iron.", "In our tests r²SCAN made most magnetic metals' net moments too large, a few by over half. A weak moment can be several times too large, and even a large one may not be real."], "caution": "Some of these results are doubtful; see the notes after them.", "structure": {"cell": {"a": 4.011, "c": 7.973}, "sites": [["Mn", "1a", 0, 0, 0], ["Pd", "1c", 0.5, 0.5, 0], ["Pd", "1d", 0.5, 0.5, 0.5], ["Pd", "4i", 0, 0.5, 0.2378], ["Bi", "1b", 0, 0, 0.5]], "relaxed_in": "r²SCAN", "starting_structure": "a calculated one from the Alexandria database"}, "values": {"magnetic_order": "ferromagnetic", "kind_of_order_is_decided_in_this_method": false, "net_moment_μB_per_formula_unit": 4.9, "magnetisation_T": 0.44, "site_moments_μB": {"Mn": 4.24, "Pd1": 0.15, "Pd2": 0.06, "Pd3": 0.1}, "spin_polarisation_at_fermi_level_percent": -19, "with_spin_orbit": {"sizes_of_spin_moments_μB": {"Mn": 4.24, "Pd": 0.11}, "net_spin_moment_μB_per_formula_unit": 4.94}, "without_it_on_the_same_k_points": {"sizes_of_spin_moments_μB": {"Mn": 4.25, "Pd": 0.11}, "net_spin_moment_μB_per_formula_unit": 4.95}, "list_of_orders": [{"order": "parallel spins", "energy_meV_per_magnetic_atom": 0}, {"order": "spins opposed in none of the Mn–Mn pairs at 4.01 Å and all at 7.97 Å", "energy_meV_per_magnetic_atom": 4.4}, {"order": "spins opposed in 1/4 of the Mn–Mn pairs at 4.01 Å and all at 7.97 Å", "energy_meV_per_magnetic_atom": 12.0}, {"order": "spins opposed in half of the Mn–Mn pairs at 4.01 Å and all at 7.97 Å", "energy_meV_per_magnetic_atom": 18.8}, {"order": "spins opposed in all of the Mn–Mn pairs at 4.01 Å and all at 7.97 Å", "energy_meV_per_magnetic_atom": 24}]}, "ground_state": {"method": "r²SCAN", "program": "dft", "energy_above_hull_meV_per_atom": 2}, "notes_on_the_results": {"notes": ["By their coarse meshes of k-points, the list's energies can be several meV off.", "The polarisation is averaged over about 0.1 eV, and is negative since it favours the minority spin.", "The magnetic order is undecided, since the lowest states are too close to rank with confidence. One of them has opposed spins and no net moment, and the values are for another.", "This is the lowest state found from seven collinear starts. The list's distances and energies, per Mn, are from rougher runs with fewer k-points, on the structure relaxed from parallel spins. With the full k-points, and relaxed only where that promised a gain, the best other state lies 1.0 meV per Mn higher. The list leaves out further states, from +25 up."]}}